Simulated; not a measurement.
{"film": "amorphous InGaZnO₄", "defect": "one added H", "series": "Added H atoms in amorphous InGaZnO₄, from site to site", "method": "Plane-wave PAW DFT in our DFT code, at the one k-point (¼, ¼, ¼) and at the film's own fixed lattice. r²SCAN found the structures, with the middle of a smooth cutoff at 330 eV in the searches and then at 540 eV. HSE06, DD-PBE0 and HISS are single points at those structures, at 510 eV. DD-PBE0 has 1/ε∞ = 0.276 of exact exchange, by the film's calculated ε∞, and HISS is a double range-separated hybrid. An even number of electrons was relaxed without spin, and then tested for a lower magnetic state in r²SCAN, but in the hybrids only at saddles with a narrow gap. \"HSE06, relaxed\" is no single point, but has each structure converged again in HSE06. At each charge DFT relaxed starting structures about the site, and for a full shell that stayed there a learned potential proposed more. The lowest form at the site was taken, which needn't be the lowest in the cell. Where hops were searched, it then settled, step by step, into any lower minimum that it reaches with its electrons kept, either over less than 0.2 eV or, if that minimum is no hop away, by a way no higher than its lowest hop. Values are for the settled form unless they say otherwise. H was searched throughout one sphere, of radius 3.5 Å about an O, so its forms lie at different places. At +1 it's a hydroxyl. At −1 it was searched as H⁻ on metal, and separately as a hydroxyl beside two electrons that metals trap within 4.2 Å of the H, and a level takes the lower of those in each method unless it says otherwise. That second search mostly began by drawing two metals together as the O between them made way. It had no learned potential, hops or settling, so how fast its form arises is unknown, and charge 0 wasn't started from it. A hop moves an O or H by over 1.5 Å to another site, or changes what an H is bonded to. It keeps any trapped electrons at every minimum and saddle on its way, and in r²SCAN has a barrier back of at least 0.15 eV. Its barrier is r²SCAN's highest saddle over the start, with no zero-point energy or correction for images. Where it has several, those within 0.1 eV of that one were tested too, and some lower ones, as where its prefactor is large. Its rate adds the waiting time over any of them that lengthens the wait by a quarter or more in some method. An untested one may still be the slowest. A rate is along that one way, and counts no time in any minimum but the start. A hop's end may fall further. A single hop may be undone, so these aren't the activation energies of diffusion. Climbing-image nudged elastic bands (NEBs) ran towards the likeliest neighbouring minima. A saddle was sought at each hump, and any that converged was relaxed down both sides, until saddles, or NEBs with no hump, joined the two ends, or a few rounds had run. The lowest hops found are given, with each sort of end in turn. Rates are from harmonic transition-state theory with quantum modes and no thermal expansion, times Skodje and Truhlar's tunnelling factor for a parabolic barrier. A prefactor is one saddle's rate divided by exp(−barrier/kT), so it includes the zero-point energy, which the barrier leaves out. Every method's rate has r²SCAN's prefactor, in which any other mode within 15 cm⁻¹ of zero counts as 15. The modes are the whole cell's, at the lower cutoff. Structures and charges are r²SCAN's. In, Ga and Zn count as bonded to O within 2.65, 2.35 and 2.5 Å, and to H within 2.45, 2.2 and 2.25. A bond to O is broken or made if it passes that by 0.15 Å on both sides. Coordinates are in Å from the O, the vacant site, the H or the middle of two H.", "film's_making": "The film is modelled by 8 cubic, periodic and stoichiometric cells of 168 atoms, with no surface and no hydrogen of their own. A learned potential cooled each from a melt, at 10 K/ps from 1,900 to 700 K, at no pressure. r²SCAN relaxed the cells to zero pressure, though a cube keeps a shear stress of about 1 GPa, and aged them: it put a vacancy (neutral, and +2) or a proton at each O, or a hydride beside each metal atom, relaxed, undid that and relaxed again, and kept any form that was over 0.04 eV lower with no O–O or metal–metal bond. A wider search can still find lower ones. A sputtered or ALD film isn't made so, and its structure may differ.", "known_errors": "At 34 sites r²SCAN's search was repeated with twice the effort and another seed. Of their 50 lowest barriers, 37 stayed within 0.05 eV. The rest moved by a median of 24%, and three several-fold, mostly as the defect began in another form. At the full cutoff and with opposite finite differences, 12 hops' r²SCAN prefactors moved by 0.08 of a decade (root mean square; 20%), but the harmonic approximation itself wasn't tested. Converged again in cells eight times as large, in r²SCAN at the lower cutoff, 61 barriers moved by 0.10 eV (root mean square; 12% of their mean), and most where the defect rearranges the film widely. Nine more had saddles whose filled level lay over r²SCAN's conduction edge or within 0.3 eV of it, and at least four of those ionised. Even with their electrons kept at the defect, the nine fell by 25% on average (17% in HSE06 at those structures), and two by over 75%. At the same structures, 31 r²SCAN barriers differed in VASP by 0.05 eV (root mean square; 6%). Against the RPA at the same structures, 36 barriers of defects with H were on average 12% lower in r²SCAN, and 7 to 8% in HSE06 and DD-PBE0, while HISS's scattered by 12%. For 24 of bare vacancies, the root mean square difference was 5% in HSE06 and DD-PBE0, 10% in r²SCAN and 14% in HISS. ", "lab_check": "We found no measurement of single hops in a film, or of H⁻'s, so only H⁺'s long-range diffusion was tested. For H⁺ in crystalline In₂O₃, HSE06's diffusivity at 450 °C was 6 times the measured one, within our bar of 30 times, but its activation energy was 44% (0.21 eV) too high, which misses our bar of 25%. In amorphous InGaZnO₄, HSE06's diffusivity (a geometric mean of eight cells) was off from four measured ones by a factor of 12 (from the logarithms' root mean square), within the bar of 30, being about 12 times too low at 100 °C and 19 times too high at 400. Its activation energy was 54% (0.44 eV) over the slope through those four, which misses the bar of 25%, and the other methods' were 46 to 68% over. The search was widened after the first comparison, in which HSE06 had a factor of 14 and 61%. The four are from one study, by way of a later paper's figure, of films rich in H whose ratio we took to be 1:1:1, and don't lie on one line: deuterium's slope up to 200 °C is 0.89 eV, and H's from 300 °C is 1.29. In crystalline ZnO, where we set no bar as measured slopes disagree, HSE06's diffusivity at 300 °C was about 85 times two measured ones, which traps may lower. Models of films' anneals and transistors' drift that were built on like calculations have missed their tests against measurements.", "cell": {"atoms": "In24 Ga24 Zn24 O96", "side_Å": 12.93, "film's_density_g/cm³": 5.84}, "site": "cell 2, site 89, an O that was chosen at random, apart from its cell's others", "charges": [{"charge": "+1", "start": {"hydrogen_is": "a hydroxyl", "hydrogen": [{"nearest_O_Å": 0.979, "next_O_Å": 1.81, "between_those_O_Å": 2.55, "nearest_O's_metals": "Zn at 1.93 Å (4 O), In at 2.13 Å (6 O), Zn at 2.17 Å (5 O)", "Bader_charge_e": 0.61}]}, "search": "17 relaxations at neighbouring places, 39 NEBs and 46 saddles, after pooling with another search in this cell", "hops": [{"hop": "the proton moves to another O", "saddles_on_the_way": 2, "H_moves_Å": [1.43], "film's_change": {"furthest_move": "O by 1.05 Å", "move_over_0.5_Å": "4 O, 1 In and 1 Zn", "bonds_broken": "2 Zn–O", "bonds_made": "1 In–O, 1 Ga–O and 1 Zn–O"}, "saddle": {"its_unstable_mode_moves_most": "H", "hydrogen": [{"nearest_O_Å": 1.212, "next_O_Å": 1.22, "between_those_O_Å": 2.42, "nearest_O's_metals": "Ga at 1.80 Å (4 O), In at 2.20 Å (6 O)", "Bader_charge_e": 0.62}], "atoms_within_3.5_Å_of_the_moving_H_xyz": "H 0.00 0.00 0.00; O 0.71 0.04 -0.98; O -0.54 -0.20 1.08; In 1.17 -1.36 1.46; O -2.27 0.13 -0.96; Ga 0.27 1.41 -2.05; Zn -2.15 -1.21 0.46; Zn -0.92 1.43 2.00; O 2.26 0.41 1.62; O -0.12 -2.96 0.69; In 2.29 -1.13 -1.99; O -1.62 2.89 0.38; Ga -2.65 1.90 -0.93; O 2.59 -2.31 0.13; In -2.06 -1.05 -2.60", "imaginary_wavenumber_cm⁻¹": 729}, "end": {"hydrogen_is": "a hydroxyl", "hydrogen": [{"nearest_O_Å": 0.988, "next_O_Å": 1.76, "between_those_O_Å": 2.67, "nearest_O's_metals": "Ga at 1.86 Å (4 O), In at 2.31 Å (6 O)", "Bader_charge_e": 0.61}]}, "end_over_the_start_eV": {"r²SCAN": 0.2, "HSE06": 0.23, "DD-PBE0": 0.26, "HISS": 0.4, "HSE06, relaxed": 0.21}, "barrier_eV": {"r²SCAN": 0.38, "HSE06": 0.39, "DD-PBE0": 0.41, "HISS": 0.52, "HSE06, relaxed": 0.37}, "barrier's_range_across_methods": {"eV": 0.16, "percent_of_their_mean": 38}, "zero-point_change_eV": -0.16, "other_saddles_that_slow_it": [{"over_r²SCAN's_highest_eV": {"r²SCAN": -0.13, "HSE06": -0.1, "DD-PBE0": -0.11, "HISS": -0.16}, "imaginary_wavenumber_cm⁻¹": 50, "zero-point_change_eV": -0.04, "prefactor_THz": {"100 °C": 37.0, "250 °C": 33.0, "400 °C": 31.0}}], "rates": {"100 °C": {"prefactor_THz": 4000.0, "log10_of_the_rate_per_second": {"r²SCAN": 10.0, "HSE06": 9.6, "DD-PBE0": 9.4, "HISS": 8.3, "HSE06, relaxed": 9.9}, "range_in_decades": 1.7, "H's_rate_over_D's": 1.8}, "250 °C": {"prefactor_THz": 1200.0, "log10_of_the_rate_per_second": {"r²SCAN": 10.9, "HSE06": 10.7, "DD-PBE0": 10.5, "HISS": 9.7, "HSE06, relaxed": 10.9}, "range_in_decades": 1.2, "H's_rate_over_D's": 1.5}, "400 °C": {"prefactor_THz": 670.0, "log10_of_the_rate_per_second": {"r²SCAN": 11.4, "HSE06": 11.3, "DD-PBE0": 11.1, "HISS": 10.5, "HSE06, relaxed": 11.4}, "range_in_decades": 0.9, "H's_rate_over_D's": 1.3}}, "notes": ["Its rates, and H's over D's (in r²SCAN), count the other saddle given too, while the barrier and the prefactor beside them are those of r²SCAN's highest alone. A height over it is from single points at both saddles, as the search left them, with spin tested only at a narrow gap. Relaxed HSE06 takes HSE06's."]}, {"hop": "the proton moves to another O", "saddles_on_the_way": 3, "at_the_highest": "H turns on its O", "H_moves_Å": [4.0], "film's_change": {"furthest_move": "O by 1.10 Å", "move_over_0.5_Å": "4 O, 1 In and 1 Zn", "bonds_broken": "1 Ga–O and 2 Zn–O", "bonds_made": "1 In–O, 2 Ga–O and 2 Zn–O"}, "saddle": {"its_unstable_mode_moves_most": "H", "hydrogen": [{"nearest_O_Å": 0.992, "next_O_Å": 1.69, "between_those_O_Å": 2.64, "nearest_O's_metals": "Zn at 2.01 Å (4 O), Zn at 2.15 Å (4 O), In at 2.34 Å (6 O)", "Bader_charge_e": 0.6}], "atoms_within_3.5_Å_of_the_moving_H_xyz": "H 0.00 0.00 0.00; O -0.18 0.94 0.26; O 0.79 -1.35 -0.62; In 2.06 0.44 -0.20; Zn -1.93 0.40 -0.86; Ga 0.30 -2.25 0.92; O -0.75 -1.24 2.04; Ga -1.53 0.40 2.17; O 2.09 -0.11 1.91; Zn -0.06 2.81 0.99; O -1.32 1.63 -2.20; O -2.80 0.84 0.87; O -1.69 -1.00 -2.35; O 1.74 1.33 -2.22; O -0.34 1.67 2.87", "imaginary_wavenumber_cm⁻¹": 166}, "end": {"hydrogen_is": "a hydroxyl", "hydrogen": [{"nearest_O_Å": 0.991, "next_O_Å": 1.69, "between_those_O_Å": 2.68, "nearest_O's_metals": "Zn at 1.98 Å (5 O), In at 2.12 Å (5 O), In at 2.54 Å (6 O)", "Bader_charge_e": 0.6}]}, "end_over_the_start_eV": {"r²SCAN": 0.04, "HSE06": 0.09, "DD-PBE0": 0.12, "HISS": 0.29, "HSE06, relaxed": 0.07}, "barrier_eV": {"r²SCAN": 1.29, "HSE06": 1.38, "DD-PBE0": 1.42, "HISS": 1.6, "HSE06, relaxed": 1.36}, "barrier's_range_across_methods": {"eV": 0.31, "percent_of_their_mean": 22}, "zero-point_change_eV": -0.13, "rates": {"100 °C": {"prefactor_THz": 5900.0, "log10_of_the_rate_per_second": {"r²SCAN": -1.6, "HSE06": -2.8, "DD-PBE0": -3.4, "HISS": -5.8, "HSE06, relaxed": -2.6}, "range_in_decades": 4.2, "H's_rate_over_D's": 1.4}, "250 °C": {"prefactor_THz": 3400.0, "log10_of_the_rate_per_second": {"r²SCAN": 3.1, "HSE06": 2.3, "DD-PBE0": 1.9, "HISS": 0.1, "HSE06, relaxed": 2.4}, "range_in_decades": 3.0, "H's_rate_over_D's": 1.3}, "400 °C": {"prefactor_THz": 2600.0, "log10_of_the_rate_per_second": {"r²SCAN": 5.8, "HSE06": 5.1, "DD-PBE0": 4.8, "HISS": 3.4, "HSE06, relaxed": 5.2}, "range_in_decades": 2.3, "H's_rate_over_D's": 1.2}}, "notes": ["Its prefactor is unusually large, as the modes are much softer at the saddle. The harmonic rate may be too high, or another of its saddles may limit it."]}, {"hop": "the proton moves to another O", "saddles_on_the_way": 2, "H_moves_Å": [3.21], "film's_change": {"furthest_move": "O by 1.15 Å", "move_over_0.5_Å": "5 O, 3 Zn and 2 In", "bonds_broken": "1 In–O, 1 Ga–O and 3 Zn–O", "bonds_made": "1 In–O and 2 Zn–O"}, "saddle": {"its_unstable_mode_moves_most": "H", "hydrogen": [{"nearest_O_Å": 1.2, "next_O_Å": 1.26, "between_those_O_Å": 2.43, "nearest_O's_metals": "Zn at 2.01 Å (4 O), Zn at 2.02 Å (4 O), In at 2.24 Å (6 O)", "Bader_charge_e": 0.6}], "atoms_within_3.5_Å_of_the_moving_H_xyz": "H 0.00 0.00 0.00; O -0.21 1.08 0.48; O 0.56 -1.09 -0.31; In 1.97 0.74 0.09; Zn -1.89 0.98 -0.62; Ga 0.20 -1.96 1.29; O -0.72 -0.95 2.51; O -2.06 -0.34 -2.02; O 1.66 1.54 -1.93; O 2.05 0.16 2.17; Ga -1.63 0.63 2.44; O -1.00 2.14 -2.04; Zn -0.15 2.96 1.23; O -2.85 1.13 1.16; In 2.10 -2.19 -1.57", "imaginary_wavenumber_cm⁻¹": 1012}, "end": {"hydrogen_is": "a hydroxyl", "hydrogen": [{"nearest_O_Å": 0.99, "next_O_Å": 1.83, "between_those_O_Å": 2.82, "nearest_O's_metals": "Ga at 1.92 Å (4 O), In at 2.28 Å (5 O), In at 2.45 Å (6 O)", "Bader_charge_e": 0.62}]}, "end_over_the_start_eV": {"r²SCAN": 0.19, "HSE06": 0.21, "DD-PBE0": 0.23, "HISS": 0.32, "HSE06, relaxed": 0.19}, "barrier_eV": {"r²SCAN": 1.34, "HSE06": 1.38, "DD-PBE0": 1.42, "HISS": 1.56, "HSE06, relaxed": 1.36}, "barrier's_range_across_methods": {"eV": 0.22, "percent_of_their_mean": 16}, "zero-point_change_eV": -0.17, "rates": {"100 °C": {"prefactor_THz": 8900.0, "log10_of_the_rate_per_second": {"r²SCAN": -2.1, "HSE06": -2.7, "DD-PBE0": -3.2, "HISS": -5.1, "HSE06, relaxed": -2.5}, "range_in_decades": 3.0, "H's_rate_over_D's": 5.6}, "250 °C": {"prefactor_THz": 1900.0, "log10_of_the_rate_per_second": {"r²SCAN": 2.4, "HSE06": 1.9, "DD-PBE0": 1.6, "HISS": 0.3, "HSE06, relaxed": 2.1}, "range_in_decades": 2.1, "H's_rate_over_D's": 3.2}, "400 °C": {"prefactor_THz": 880.0, "log10_of_the_rate_per_second": {"r²SCAN": 4.9, "HSE06": 4.6, "DD-PBE0": 4.3, "HISS": 3.3, "HSE06, relaxed": 4.7}, "range_in_decades": 1.7, "H's_rate_over_D's": 2.5}}}]}, {"charge": "−1", "start": {"hydrogen_is": "H on metal", "hydrogen": [{"nearest_O_Å": 2.698, "its_metals": "Zn at 1.62 Å (3 O), In at 1.90 Å (5 O)", "Bader_charge_e": -0.44}]}, "search": "22 relaxations at neighbouring places, 13 NEBs and 18 saddles", "ionising": "It can give electrons to the conduction band, as it becomes a hydroxyl. In r²SCAN the lowest such way found has its top 1.24 eV over the start. That is only an upper bound, and has no rate, since the band lies well over its true edge at this k-point.", "hops": [{"hop": "H moves among the metals", "saddles_on_the_way": 1, "H_moves_Å": [2.09], "film's_change": {"furthest_move": "O by 1.95 Å", "move_over_0.5_Å": "2 O, 2 Zn and 1 Ga", "bonds_broken": "1 In–O, 2 Ga–O and 2 Zn–O", "bonds_made": "1 In–O and 2 Zn–O"}, "saddle": {"its_unstable_mode_moves_most": "H", "hydrogen": [{"nearest_O_Å": 2.377, "its_metals": "Zn at 1.64 Å (3 O), In at 2.39 Å (6 O)", "Bader_charge_e": -0.44}], "atoms_within_3.5_Å_of_the_moving_H_xyz": "H 0.00 0.00 0.00; Zn -1.09 0.19 1.21; O 0.92 -1.49 -1.61; In 0.90 -2.16 0.49; Ga 0.21 -0.05 -2.46; O 0.11 1.54 2.08; O -1.49 -1.80 1.16; O 2.34 -0.73 1.01; O -2.12 1.83 -0.38; O -2.01 -1.20 -1.59; O -1.10 1.28 -2.53; Zn 0.90 2.88 0.84; Ga -2.82 0.44 -1.43; In 2.01 0.67 2.51; Zn -1.91 -2.75 -0.39; Ga -1.06 2.89 -1.55", "imaginary_wavenumber_cm⁻¹": 138}, "end": {"hydrogen_is": "H on metal", "hydrogen": [{"nearest_O_Å": 2.465, "its_metals": "Ga at 1.71 Å (4 O), Zn at 1.85 Å (4 O)", "Bader_charge_e": -0.47}]}, "end_over_the_start_eV": {"r²SCAN": 0.65, "HSE06": 0.6, "DD-PBE0": 0.6, "HISS": 0.62, "HSE06, relaxed": 0.6}, "barrier_eV": {"r²SCAN": 0.97, "HSE06": 0.97, "DD-PBE0": 0.98, "HISS": 1.0, "HSE06, relaxed": 0.97}, "barrier's_range_across_methods": {"eV": 0.03, "percent_of_their_mean": 3}, "zero-point_change_eV": -0.02, "rates": {"100 °C": {"prefactor_THz": 30.0, "log10_of_the_rate_per_second": {"r²SCAN": 0.4, "HSE06": 0.3, "DD-PBE0": 0.3, "HISS": 0.0, "HSE06, relaxed": 0.3}, "range_in_decades": 0.4, "H's_rate_over_D's": 1.3}, "250 °C": {"prefactor_THz": 29.0, "log10_of_the_rate_per_second": {"r²SCAN": 4.1, "HSE06": 4.1, "DD-PBE0": 4.1, "HISS": 3.8, "HSE06, relaxed": 4.1}, "range_in_decades": 0.3, "H's_rate_over_D's": 1.2}, "400 °C": {"prefactor_THz": 28.0, "log10_of_the_rate_per_second": {"r²SCAN": 6.2, "HSE06": 6.2, "DD-PBE0": 6.1, "HISS": 6.0, "HSE06, relaxed": 6.1}, "range_in_decades": 0.2, "H's_rate_over_D's": 1.1}}}, {"hop": "from H on metal to a hydroxyl", "saddles_on_the_way": 1, "H_moves_Å": [2.35], "film's_change": {"furthest_move": "O by 0.79 Å", "move_over_0.5_Å": "3 O and 1 Zn", "bonds_broken": "2 In–O and 1 Zn–O", "bonds_made": "3 Zn–O"}, "saddle": {"its_unstable_mode_moves_most": "H", "hydrogen": [{"nearest_O_Å": 1.587, "its_metals": "In at 1.77 Å (3 O), Zn at 2.00 Å (4 O)", "Bader_charge_e": -0.09}], "atoms_within_3.5_Å_of_the_moving_H_xyz": "H 0.00 0.00 0.00; O 0.88 0.71 -1.12; In 0.92 -0.56 1.41; Zn -1.77 -0.88 0.27; O -2.03 0.69 -0.98; Ga 0.00 1.93 -2.08; O -0.86 -2.73 0.48; O -2.38 0.16 1.74; O 2.23 -1.94 0.42; O 2.26 0.98 1.70; In 2.02 -0.57 -2.27; O 0.65 -2.14 -2.27; Zn -1.52 1.79 2.29", "imaginary_wavenumber_cm⁻¹": 872}, "end": {"hydrogen_is": "a hydroxyl", "hydrogen": [{"nearest_O_Å": 0.977, "next_O_Å": 1.97, "between_those_O_Å": 2.73, "nearest_O's_metals": "Ga at 1.85 Å (4 O), In at 2.19 Å (5 O)", "Bader_charge_e": 0.58}], "trapped_electrons": {"of_the_highest_filled_level": "In with 3 O has 25% (and gains 0.87 e), Zn with 4 O has 7% (and gains 0.11 e)", "closest_of_those_metals": "In–Zn at 2.87 Å, against 2.87 in the perfect film"}}, "end_over_the_start_eV": {"r²SCAN": 0.28, "HSE06": 0.12, "DD-PBE0": 0.16, "HISS": 0.33, "HSE06, relaxed": 0.12}, "barrier_eV": {"r²SCAN": 1.36, "HSE06": 1.22, "DD-PBE0": 1.23, "HISS": 1.27, "HSE06, relaxed": 1.22}, "barrier's_range_across_methods": {"eV": 0.14, "percent_of_their_mean": 11}, "zero-point_change_eV": -0.04, "rates": {"100 °C": {"prefactor_THz": 420.0, "log10_of_the_rate_per_second": {"r²SCAN": -3.7, "HSE06": -1.8, "DD-PBE0": -2.0, "HISS": -2.6, "HSE06, relaxed": -1.9}, "range_in_decades": 1.8, "H's_rate_over_D's": 2.3}, "250 °C": {"prefactor_THz": 300.0, "log10_of_the_rate_per_second": {"r²SCAN": 1.4, "HSE06": 2.7, "DD-PBE0": 2.6, "HISS": 2.2, "HSE06, relaxed": 2.7}, "range_in_decades": 1.3, "H's_rate_over_D's": 1.8}, "400 °C": {"prefactor_THz": 260.0, "log10_of_the_rate_per_second": {"r²SCAN": 4.3, "HSE06": 5.3, "DD-PBE0": 5.2, "HISS": 4.9, "HSE06, relaxed": 5.3}, "range_in_decades": 1.0, "H's_rate_over_D's": 1.6}}, "notes": ["At the end, in r²SCAN, the highest filled level lies over the conduction edge or within 0.3 eV of it, so in a larger cell the band may take its electrons."]}]}], "note_on_the_runs": "A run of rough relaxations has up to four, with the time of all and the steps of the longest.", "run_times": ["rough r²SCAN relaxations of a search, in our DFT code, 5 runs (169 atoms): 82 to 308 s each on 8 vCPUs (AMD EPYC).", "rough r²SCAN bands, with their saddles and descents, in our DFT code, 52 runs (169 atoms): 169 to 4,609 s each on 8 vCPUs (AMD EPYC, Intel Xeon).", "a rough r²SCAN saddle and its descents, in our DFT code (169 atoms): 735 s on 4 vCPUs (Intel Xeon).", "r²SCAN saddle search and single point, in our DFT code, 6 runs (169 atoms): 254 to 446 s each on 8 vCPUs (AMD EPYC, AMD EPYC 9755, Intel Xeon).", "single points in HSE06, DD-PBE0, HISS, with the search for lower states, in our DFT code, 7 runs (169 atoms): 39 to 55 s each on one H100.", "HSE06 saddle search and single point, in our DFT code, 3 runs (169 atoms): 32 to 40 s each on one H100.", "r²SCAN relaxation and single point, in our DFT code, 5 runs (169 atoms): 198 to 359 s each on 8 vCPUs (AMD EPYC, AMD EPYC 9755, Intel Xeon).", "HSE06 relaxation and single point, in our DFT code, 3 runs (169 atoms): 29 to 34 s each on one H100.", "the whole cell's rough r²SCAN force constants, by finite differences, in our DFT code, 3 runs (169 atoms): 163 to 223 s each on one H200.", "the whole cell's rough r²SCAN force constants, by finite differences, in our DFT code, 5 runs (169 atoms): 184 to 224 s each on one H100.", "single points in HSE06, DD-PBE0, HISS, with the search for lower states, in our DFT code, 3 runs (169 atoms): 41 to 53 s each on one H200.", "HSE06 saddle search and single point, in our DFT code, 2 runs (169 atoms): 28 to 45 s each on one H200.", "HSE06 relaxation and single point, in our DFT code, 2 runs (169 atoms): 21 to 23 s each on one H200.", "rough r²SCAN relaxations of a search, in our DFT code, 6 runs (169 atoms): 249 to 1,509 s each on 4 vCPUs (AMD EPYC, Intel Xeon).", "single points in r²SCAN, HSE06, DD-PBE0, HISS, with the search for lower states, in our DFT code, 2 runs (169 atoms): 45 to 46 s each on one H100."]}